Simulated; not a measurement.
{"formula": "CeI2Br", "space_group": "P2_1/m", "property": "electric field gradients and quadrupole couplings", "method": {"name": "r²SCAN+U (U = 1 eV on Ce)", "program": "dft", "known_error": "In our tests on 74 crystals, none a known magnet or with a U, 83 quadrupole couplings lay typically 10% from the measured ones, but small ones can be far off, and in four salts with nearly degenerate d orbitals Fe's Mössbauer splittings were mostly 1.6 to 3 times too large."}, "notes": ["The gradients are for atoms at rest. Vzz is the tensor's principal value of largest size. A coupling is the size of eQVzz/h, for the isotope's tabulated quadrupole moment Q (Stone, IAEA, INDC(NDS)-0833, 2021). A site's number counts its element's sites in the structure's order.", "Spin–orbit coupling is left out, which can move the gradients at and beside Ce and I. In our tests it moved some heavy elements' by next to nothing, and Bi's in Bi₂Se₃ by over half.", "The gradients are those of the magnetic state, whose order, uneven filling of the orbitals or slight distortion can give a site a gradient or an asymmetry that the structure's symmetry forbids. Where it makes a site's atoms differ, the largest is given. An NQR line leaves out the hyperfine field of that order, which would split it.", "The remaining notes are on the crystal's structure and ground state.", "In our tests on UO₂, CeO₂ and CeF₃, the gap in r²SCAN+U was about 1 to 3 eV too narrow (against the measured gaps in Chen and Kaltsoyannis, J. Phys. Chem. C 126, 11426, 2022; Lukens et al., Chemical Science, 2023; and Itoh et al., Journal of Luminescence, 2009).", "With spin–orbit coupling a gap in r²SCAN+U is usually too narrow, so it needn't be nearer the real one than the gap without.", "r²SCAN+U can choose the wrong magnetic order, or give one to a crystal that really has none."], "caution": "The crystal's structure or ground state is in some doubt; see the notes after the results.", "values": {"sites": {"Ce": {"Vzz_1e21_V_per_m2": null}, "I1": {"Vzz_1e21_V_per_m2": -14.7, "asymmetry": 0.43, "isotope": "127I", "quadrupole_coupling_size_MHz": 244, "highest_NQR_line_MHz": 70.7}, "I2": {"Vzz_1e21_V_per_m2": -14.3, "asymmetry": 0.43, "isotope": "127I", "quadrupole_coupling_size_MHz": 238, "highest_NQR_line_MHz": 69.1}, "Br": {"Vzz_1e21_V_per_m2": -10.9, "asymmetry": 0.37, "Vzz_axis": "at 74° to its shortest bond (to Ce)", "isotope": "79Br", "quadrupole_coupling_size_MHz": 81.4, "highest_NQR_line_MHz": 41.6}}}, "structure": {"cell": {"a": 8.368, "b": 4.51, "c": 8.722, "beta": 115.56}, "sites": [["Ce", "2e", 0.159, 0.25, 0.3332], ["I", "2e", 0.1236, 0.25, 0.9027], ["I", "2e", 0.5783, 0.25, 0.7072], ["Br", "2e", 0.82, 0.25, 0.4223]], "relaxed_in": "r²SCAN+U (U = 1 eV on Ce)", "starting_structure": "a calculated one from the Open Quantum Materials Database"}, "ground_state": {"method": "r²SCAN+U", "program": "dft", "energy_above_hull_meV_per_atom": 15, "magnetic_order": "ferromagnetic", "kind_of_order_is_decided_in_this_method": false}, "notes_on_the_results": {"notes": ["In 10²¹ V/m², Vzz comes out as −5.66 (asymmetry 0.50) at Ce. That isn't given as a value, since the f shell may be partly filled, and this calculation can't be relied on for which of its orbitals are filled.", "By Löwdin's projections, Br's p orbital along the axis of Vzz holds 1.86 electrons, and the two across it 1.76 each on average. These counts move charge from anions to cations, so they compare only between sites with like neighbours, and to about 0.03 electron. In our tests an imbalance of under 0.2 electron followed the gradient poorly.", "The remaining notes are on the crystal's structure and ground state.", "The magnetic order is undecided, since the lowest states are too close to rank with confidence.", "The electrons with a U may settle in several states, and this is the lowest that a search found in this cell."]}, "run_times": {"this_property": ["r²SCAN+U single point with electric field gradients (8 atoms, 128 k-points, spin-polarised): 49 s on 16 vCPUs (AMD EPYC).", "r²SCAN+U single point (8 atoms, 128 k-points, spin-polarised): 46 s on 16 vCPUs (AMD EPYC).", "Together these used 25 vCPU-minutes."]}}